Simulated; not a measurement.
{"formula": "LaN2", "space_group": "C2/c", "property": "plasma frequency and Fermi velocity", "method": {"name": "r²SCAN", "program": "The DFT code and BoltzTraP2 26.3.1", "known_error": "In our tests on 28 metals, its plasma frequencies missed the measured ones by 13% in the median and were mostly too high, most of all in the magnets Fe and FeSn, at 1.7 and 2.6 times the measured."}, "notes": ["BoltzTraP2 interpolated the bands from 642 irreducible k-points. The sums over the Fermi surface are at 300 K, without spin–orbit coupling. The plasma frequency is Drude's, unscreened. All electrons are taken to have one mean free path λ, which isn't calculated. Correlations that make electrons heavier are left out."], "values": {"plasma_frequency_eV": 4.85, "rms_fermi_velocity_1e5_m_per_s": 5.11, "resistivity_times_mean_free_path_1e-16_ohm_m2": 11.2, "lowest_plasma_frequency_eV": 2.86, "highest_plasma_frequency_eV": 5.75, "resistivity_times_mean_free_path_along_best_axis_1e-16_ohm_m2": 8.09, "resistivity_times_mean_free_path_along_worst_axis_1e-16_ohm_m2": 30.6}, "structure": {"cell": {"a": 6.725, "b": 4.124, "c": 6.52, "beta": 103.57}, "sites": [["La", "4e", 0, 0.2091, 0.25], ["N", "8f", 0.1989, 0.3682, 0.9475]], "relaxed_in": "r²SCAN", "starting_structure": "a calculated one, made by putting other elements into a structure from the Materials Project or the Crystallography Open Database and relaxing it with the learned potential PET-OMat"}, "ground_state": {"method": "r²SCAN", "program": "dft", "energy_above_hull_meV_per_atom": 0, "magnetic_order": "none"}, "notes_on_the_results": {"notes": ["The plasma frequency is 5.75 eV at 7° from the normal to the bc plane, 5.42 along b and 2.86 at 7° from c, with a root mean square of 4.85. On their own k-mesh, these sums have 0.50 states per eV and atom at the Fermi level.", "The resistivity times λ is 8.09 × 10⁻¹⁶ Ω m² at 6° from the normal to the bc plane, 9.05 along b and 30.6 at 6° from c, with a harmonic mean of 11.2."]}, "run_times": {"this_property": ["r²SCAN single point with band energies (6 atoms, 500 k-points, bands at 242 k-points): 15 s on 4 vCPUs (AMD EPYC).", "r²SCAN single point with band energies, 2 runs (6 atoms, 500 k-points): 8 s (bands at 320 k-points) and 15 s (bands at 642 k-points) on 16 vCPUs (AMD EPYC).", "BoltzTraP2, band interpolation and Boltzmann transport, 2 runs (6 atoms, 3 bands): 7 s (242 irreducible k-points) and 8 s (642 irreducible k-points) on 4 vCPUs (AMD EPYC).", "Together these used 8.1 vCPU-minutes."]}}